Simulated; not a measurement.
{"guest": "F", "face": "CoSi(100)", "about": "F on the face and between the atoms under it. That bears on whether it gathers at the face of a growing film of CoSi, or is buried in it. The face was cut from the crystal with a = 4.42 Å, with Co and Si outermost. In r²SCAN+rVV10 a thinner clean slab has a lower magnetic state, which isn't used.", "coverage": "8 F atoms in the cell, or 10.3 on each nm². One goes under the face while the others stay on their sites.", "method": "Plane-wave PAW DFT in VASP 6.6.1, with its usual datasets at 450 eV. rev-vdW-DF2 made the structures, from the proposals of the learned potential PET-MAD. RPBE, BEEF-vdW and r²SCAN+rVV10 are single points on those, with all lengths scaled to each one's own lattice. The face is an ideal one, in a small cell with no other defect, and energies are electronic unless they say otherwise. The slab is Co40Si40, 9.7 Å thick with its lowest 24 atoms held, in a cell of 0.78 nm² by 23.3 Å. Its k-mesh is 3×3 for structures and 4×4 shifted for energies, which are extrapolated from a Gaussian smearing of 0.2 eV, and have a dipole correction. The slab's runs have no spin, and each state was tested for a magnet from one start in rev-vdW-DF2. Against rev-vdW-DF2's, lengths are +0.9% in RPBE, +0.3% in BEEF-vdW, -0.9% in r²SCAN+rVV10. A depth is measured from the surface that a ball of radius 4 Å traces as it rolls over the film's nuclei. An atom is on the face where that is negative, shallow down to 2.15 Å, and deep from there to 4.3 Å.", "search": "PET-MAD relaxed 64 layers on the lone atom's sites, and DFT 3 of them. The layer is the lowest whose atoms all stay apart and on the face. The atom that goes under is PET-MAD's most weakly bound, among those whose removal moves no other by over 0.9 Å, if there are any. PET-MAD relaxed 480 starts of that atom, on the face and under it, and found 63 minima that leave the other atoms on their sites. DFT relaxed the lowest few of each zone, and also started in up to three shallow holes where PET-MAD has no minimum. A zone's state is the lowest that ended there. Any structure in which whole planes of the film had slid was set aside, even if lower, since these values are for the unfaulted film. PET-MAD then tried 53 bands between near minima, and 48 pushes of the atom. A top is the highest saddle that DFT converged on the lowest route that was found between two states, and was followed down on both sides. A route may begin at any site on the face whose depth is less than −0.8 Å, since moves along the face are taken to be easier. A lower state or route may exist, and a hop this near the face needn't have the bulk's barrier. Last, as a test, each buried state with a film atom over 0.6 Å off its clean site was shaken at random, by about 0.08 Å an atom, and relaxed again. One such shake can miss an unstable state.", "known_errors": ["Our check against measurements, mostly quoted ones, had only lone atoms in pure metals, with no halogen and only two on a lattice site. It added the interstitials' zero-point energies. For the deepest H's energy against the enthalpy of solution in the bulk, in 14 cases (H), rev-vdW-DF2 was off by a mean 0.11 eV (24% of their mean size), and by 21% in the changes between them, which met our mark. The first figure is 42% in RPBE, 52% in BEEF-vdW and 23% in r²SCAN+rVV10. For the face's state against the deepest, beside the enthalpy of segregation, in 15 cases (C, S, Si and H), rev-vdW-DF2 was off by a mean 0.29 eV (23% of their mean size), and by 56% in the changes between them, which missed our mark. The first figure is 25% in RPBE, 25% in BEEF-vdW and 30% in r²SCAN+rVV10. Those on a lattice site were off by 0.70 eV (50%) and 0.75 eV (79%), against measurements that we had marked beforehand as weak.", "For the barriers against measured ones, most of which are of diffusion in the bulk and were set beside the inner hop's, in 15 cases (C, H, N and O), rev-vdW-DF2 was off by a mean 0.24 eV (18% of their mean size), and by 34% in the changes between them, which missed our mark. The first figure is 17% in RPBE, 19% in BEEF-vdW and 19% in r²SCAN+rVV10.", "In random samples, the differences between a case's states and tops moved by a mean 0.01 eV (1% of their mean size) and at most 0.10 eV, in 174 cases, with two more k-points each way in rev-vdW-DF2. Lone atoms' formation energies then moved by a mean 0.01 eV (1% of their mean size) and at most 0.14 eV, in 171 cases. The Bader charges' grid wasn't tested.", "Our DFT code, a second code with its own datasets, differed on the energies between states and tops by a mean 0.02 eV (1% of their mean size) and at most 0.14 eV, in 122 cases, and in r²SCAN+rVV10 by a mean 0.02 eV (1% of their mean size) and at most 0.15 eV, in 122 cases. It didn't repeat the formation energies.", "On lattice sites, a larger slab moved those differences in rev-vdW-DF2 by a mean 0.11 eV (13% of their mean size) and at most 0.53 eV, in 18 cases, and the formation energies by a mean 0.09 eV (5% of their mean size) and at most 0.59 eV, in 20 cases.", "Between the atoms, a larger slab moved those differences in rev-vdW-DF2 by a mean 0.08 eV (4% of their mean size) and at most 0.37 eV, in 9 cases, and the formation energies by a mean 0.05 eV (4% of their mean size) and at most 0.20 eV, in 9 cases.", "With three times the starts, on the same potential, 1 of 119 states and 1 of 15 tops were new or over 0.05 eV lower."], "states": {"on the face": {"mean_formation_energy_eV": {"from": "HF less ½ H2, in the gas", "rev-vdW-DF2": -0.67, "RPBE": -0.42, "BEEF-vdW": -0.61, "r²SCAN+rVV10": -0.74, "range": "0.32 eV, 52% of their mean size", "signs": "agree"}, "in_rev-vdW-DF2": {"depth_Å": -1.64, "height_over_the_clean_face's_outermost_atoms_Å": 1.79, "nearest_neighbours_Å": {"Si": [1.64]}, "nearest_other_guest_Å": 2.72, "bader_charge_e": -0.8, "largest_move_of_a_film_atom_Å": 0.92, "strain_energy_of_the_film_without_its_guests_on_the_structures_mesh_eV": 3.97, "wavenumbers_cm-1": "93 138 616", "it_and_its_neighbours_Å": "F 0.00 0.00 1.79; Si -0.02 0.15 0.16; F -2.72 -2.12 1.89; F -4.41 4.41 1.79; F 1.70 -2.12 1.89; F 1.70 2.29 1.89; F 0.01 4.41 1.79; F -2.72 2.29 1.89; F 4.42 0.00 1.79"}}, "shallow": {"energy_over_that_on_the_face_eV": {"rev-vdW-DF2": 3.31, "RPBE": 3.53, "BEEF-vdW": 3.47, "r²SCAN+rVV10": 3.58, "range": "0.27 eV, 8% of their mean size", "signs": "agree"}, "in_rev-vdW-DF2": {"depth_Å": 1.87, "height_over_the_clean_face's_outermost_atoms_Å": -1.83, "nearest_neighbours_Å": {"Si": [1.86], "Co": [2.0, 2.0]}, "nearest_other_guest_Å": 4.11, "bader_charge_e": -0.86, "largest_move_of_a_film_atom_Å": 1.31, "strain_energy_of_the_film_without_its_guests_on_the_structures_mesh_eV": 4.92, "wavenumbers_cm-1": "244 279 373", "it_and_its_neighbours_Å": "F 0.00 0.00 -1.83; Si 0.86 1.18 -2.99; Co -0.22 -1.49 -3.14; Co -1.67 1.05 -2.17; F -4.27 -0.33 1.81; F 2.81 -2.58 1.88; F -0.08 -0.44 2.26; F -0.01 3.94 1.98; F -1.71 -2.74 1.84; F -4.35 4.05 1.98; F 2.80 1.71 1.84"}}, "deep": "No minimum was found that leaves the other atoms on their sites. DFT's starts there ended 1 with whole planes of the film slid sideways, 6 with one of the film's atoms moved by over 1.5 Å and 1 shallow. The lowest structure at that depth, with one of the film's atoms moved by over 1.5 Å, lies +2.54 eV from the state on the face, in rev-vdW-DF2 on the structures' mesh."}, "doubts": ["Some of these results are doubtful; see the notes after them."], "notes_on_the_results": {"doubts": ["The clean slab may be a magnet, as its test with spin gave no usable energy.", "The state on the face isn't the lowest that was found. A structure with whole planes of the film slid sideways lies 1.59 eV lower, in rev-vdW-DF2 on the structures' mesh, and such structures weren't sought for themselves.", "The shallow state isn't the lowest that was found. A structure with whole planes of the film slid sideways lies 1.91 eV lower, in rev-vdW-DF2 on the structures' mesh, and such structures weren't sought for themselves.", "The top before the shallow state isn't on PET-MAD's lowest route, which gave none in DFT, so it may be too high. The search hadn't ended after 130 DFT calculations."]}, "run_times": ["rev-vdW-DF2 single points on a crystal at several volumes in VASP (8 atoms): 525 s on 16 vCPUs (AMD EPYC).", "RPBE single points on a crystal at several volumes in VASP (8 atoms): 93 s on 16 vCPUs (AMD EPYC).", "BEEF-vdW single points on a crystal at several volumes in VASP (8 atoms): 598 s on 16 vCPUs (AMD EPYC).", "r²SCAN+rVV10 single points on a crystal at several volumes in VASP (8 atoms): 354 s on 16 vCPUs (AMD EPYC).", "a search with the learned potential PET-MAD, 8 runs (80 to 88 atoms): 31 to 6,600 s each on 16 vCPUs (AMD EPYC, Intel Xeon).", "rev-vdW-DF2 relaxation of a slab in VASP, with the learned potential PET-MAD choosing the steps, 26 runs (80 to 88 atoms): 978 to 12,914 s each on 16 vCPUs (AMD EPYC, Intel Xeon).", "rev-vdW-DF2 single point on a slab in VASP, with Bader's charges by critic2, 5 runs (80 to 88 atoms): 793 to 1,313 s each on 16 vCPUs (AMD EPYC, Intel Xeon).", "RPBE, BEEF-vdW and r²SCAN+rVV10 single points on a slab in VASP, 4 runs (80 to 88 atoms): 2,099 to 5,016 s each on 16 vCPUs (AMD EPYC).", "rev-vdW-DF2 test for spin in VASP (80 atoms): 7,568 s on 16 vCPUs (AMD EPYC).", "rev-vdW-DF2 test for spin, force constants of a guest, and single point without it in VASP, 3 runs (88 atoms): 4,917 to 8,871 s each on 16 vCPUs (AMD EPYC, Intel Xeon).", "rev-vdW-DF2 search for a saddle in VASP, with the learned potential PET-MAD choosing the steps, 5 runs (88 atoms): 3,300 to 9,187 s each on 16 vCPUs (AMD EPYC, Intel Xeon).", "rev-vdW-DF2 band between two minima in VASP, with the learned potential PET-MAD choosing the steps, 5 runs (88 atoms): 12,871 to 29,046 s each on 32 vCPUs (AMD EPYC, Intel Xeon).", "rev-vdW-DF2 relaxations from a saddle's two sides in VASP, with the learned potential PET-MAD choosing the steps (88 atoms): 3,615 s on 16 vCPUs (AMD EPYC).", "rev-vdW-DF2 relaxation of a molecule, and its single points in four functionals, in VASP, 2 runs (2 atoms): 132 to 278 s each on 16 vCPUs (AMD EPYC, Intel Xeon)."]}